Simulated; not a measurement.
{"formula": "Mn2TiS4", "space_group": "Imma", "property": "relaxed structure and formation energy", "method": {"name": "r²SCAN", "program": "dft", "known_error": "On magnetic metals in our tests, it missed measured formation enthalpies by 0.08 eV per atom and volumes by 2% on average. Its competing phases and elements may have used any of our builds. Put on one zero, their energies agreed within 0.13 meV per atom in nine of ten, but about one magnetic run in fifty ended in another state."}, "notes": ["A learned potential took the relaxation's first steps, and DFT finished it. No distortion of lower symmetry was looked for, except any that an order of spins or orbitals brings, so the crystal may be unstable against one.", "The hull is built from a list of measured and predicted phases of these elements, in the same method. Most of those were relaxed by a learned potential and then loosely by DFT, which in a few left the potential's cell as it was.", "In our tests the cohesive energies of 22 transition metals missed by 0.4 eV per atom on average, and a compound carries its elements' errors in proportion.", "The states at the Fermi level are averaged over about 0.1 eV.", "A label such as Mn1 counts that element's sites, in the structure's order.", "The formation energy is relative to antiferromagnetic δ-Mn (lower in r²SCAN than its usual form), ω-Ti (lower in r²SCAN than its usual form) and orthorhombic S₈.", "Without a U, r²SCAN can turn an insulating sulfide or selenide with moments into a metal, as r²SCAN did GaV₄S₈ in our tests, though most such metals had no gap in HSE06 either.", "r²SCAN can give a metal moments that are too large, or that the real one lacks, and can choose the wrong order."], "structure": {"cell": {"a": 7.146, "b": 7.213, "c": 10.526}, "sites": [["Mn", "4a", 0, 0, 0], ["Mn", "4e", 0, 0.25, 0.6155], ["Ti", "4c", 0.25, 0.25, 0.25], ["S", "8h", 0, 0.0156, 0.248], ["S", "8i", 0.2353, 0.25, 0.018]], "relaxed_in": "r²SCAN", "before_relaxation": {"source": "a calculated one from the Alexandria database", "space_group": "Imma", "cell": {"a": 7.102, "b": 7.292, "c": 10.453}, "sites": [["Mn", "4a", 0, 0, 0], ["Mn", "4e", 0, 0.25, 0.6224], ["Ti", "4c", 0.25, 0.25, 0.25], ["S", "8h", 0, 0.0162, 0.247], ["S", "8i", 0.2335, 0.25, 0.0133]]}}, "values": {"formation_energy_eV_per_atom": -1.245, "energy_above_hull_meV_per_atom": 37, "cohesive_energy_eV_per_atom": 4.52, "band_gap_eV": 0.0, "states_at_fermi_level_per_eV_per_atom": 0.19, "unenhanced_sommerfeld_coefficient_mJ_per_K2_per_mol_of_atoms": 0.45, "density_g_per_cm3": 3.5, "volume_Å3_per_atom": 19.38, "magnetic_order": "ferrimagnetic", "kind_of_order_is_decided_in_this_method": true, "net_moment_μB_per_formula_unit": 0.0, "dimensions_of_bonding": 3, "is_polar": false, "nearest_neighbours_Å": {"Mn–S": 2.36, "Ti–S": 2.44}, "neighbours": {"Mn1": "6 S (4 at 2.47 and 2 at 2.61 Å) [MnS₆ octahedron, angles 84 to 96°]", "Mn2": "4 S (2 at 2.36 and 2 at 2.39 Å) [MnS₄ tetrahedron]", "Ti": "6 S (2 at 2.44 and 4 at 2.46 Å) [TiS₆ octahedron, angles 87 to 93°]", "S1": "2 Mn at 2.39 and 2.61 Å and 2 Ti at 2.46 Å", "S2": "3 Mn (1 at 2.36 and 2 at 2.47 Å) and 1 Ti at 2.44 Å"}, "shortest_distances_of_other_pairs_Å": {"Ti–Ti": 3.57, "Mn–Mn": 3.61, "Mn–Ti": 3.66}, "lowest_mixture_of_other_formulas": [{"formula": "MnS", "space_group": "F-43m", "share_of_atoms": 0.571, "formation_energy_eV_per_atom": -1.12, "structure_is_from": "the Materials Project"}, {"formula": "TiS2", "space_group": "P-3m1", "share_of_atoms": 0.429, "formation_energy_eV_per_atom": -1.498, "structure_is_from": "the Materials Project"}], "energy_above_that_mixture_meV_per_atom": 37}, "notes_on_the_results": {"notes": ["Through its 6 S, Mn1 shares edges with 2 Mn and 4 Ti, and corners with 6 Mn (Mn–S–Mn 120 to 124°). Through its 4 S, Mn2 shares corners with 6 Mn (Mn–S–Mn 120 to 124°) and 6 Ti. Through its 6 S, Ti shares edges with 4 Mn and 2 Ti, and corners with 6 Mn.", "The MnS in the mixture lies 45 meV per atom below its usual form, which is in space group Fm-3m (COD 9008675).", "Another structure of this formula, one built by analogy with a form of Cr₂TiS₄, in space group C2/m, lies 27 meV per atom above the crystal.", "It has no gap, as the valence and conduction bands overlap, by at least 0.41 eV."]}, "run_times": {"relaxation_and_ground_state": ["The learned potential PET-OMat, first guess at the structure, which DFT may not use (14 atoms): 9 s on 4 vCPUs (AMD EPYC).", "r²SCAN single point (14 atoms, 48 k-points, spin-polarised): 15 s on 4 vCPUs (AMD EPYC).", "r²SCAN single point, 24 runs (spin-polarised): from 6 s (14 atoms, 5×5×5 k-mesh, light settings) to 29 s (28 atoms, 64 k-points, light settings) on 16 vCPUs, summing to 5.9 min.", "r²SCAN relaxation, 3 runs (spin-polarised): from 19 s (14 atoms, 144 k-points, 6 steps) to 33 s (28 atoms, 72 k-points, 5 steps) on 16 vCPUs (AMD EPYC), summing to 76 s.", "r²SCAN single point with band energies, 4 runs (14 atoms, 7×7×7 k-mesh, spin-polarised): from 14 s (bands at 4 k-points) to 29 s (bands at 153 k-points) on 16 vCPUs (AMD EPYC), summing to 76 s.", "Together these used 2.3 vCPU-hours."]}}